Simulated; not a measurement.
{"title": "A matched pair for the selective deposition of Mo: MoO₂Br₂, with no inhibitor, on oxidised W and on SiO₂", "precursor": "MoO₂Br₂ [dibromodioxomolybdenum]", "co-reactant": "H₂ [hydrogen]", "series": ["Selective deposition: MoO₂Br₂ [dibromodioxomolybdenum], with no inhibitor, on two surfaces. The first is each member in turn, and the second is amorphous SiO₂ with 4.1 OH per nm²", "Selective deposition: each precursor, with no inhibitor, on two surfaces. The first is amorphous WO₃ with 4.1 OH per nm² (a model of tungsten's native oxide), and the second is amorphous SiO₂ with 4.1 OH per nm²"], "method": "Plane-wave PAW DFT, on periodic slabs. Learned potentials quenched any glass and proposed the poses and paths, and r²SCAN+rVV10 refined the lowest, so it gives the structures, bond lengths and charges. The other functionals' energies are single points on those structures, with hybrids only where the slab has a gap. A lower pose or path may exist, and only a few sorts of first reaction were searched.", "known_errors": "Such calculations failed our test of whether they predict a measured selectivity. A kinetic rule, which we fixed beforehand, turned their energies into a call of growth on one surface, on the other, or with no selectivity. It was right for 22 of 50 published cases (44%), where always saying “no selectivity” is right for 25. Of the 25 selective cases it got 6 and had 3 backwards, and it called 9 of the other 25 selective. Where all the functionals agreed it was right for 19 of 38. On 24 further cases it got 11, as does that same guess. This tests the slabs, the energies and that rule together, and says nothing of any one energy's accuracy. The simpler comparisons of rates that are given here weren't tested themselves, and neither they nor the methods' agreement should be read as a forecast of whether or where a film grows. Each surface is one small, ideal patch, which is taken to stay as it is. A rate is that of the most reactive site that was found, however scarce, so a face with few such sites can seem as reactive as one with many. Steps, grain boundaries, dirt, later reactions, the precursor's decomposition in the gas and the growth of nuclei are left out, so a ratio of first steps' rates isn't a film's selectivity. This method's transition states missed our check against measurements: r²SCAN+rVV10 put 18 of 19, mostly of small molecules on silicon and metals, lower against the gas than experiments do, and was off by 0.38 eV on average (76% of their mean size, or 3.7 decades in a rate at 250 °C), and rev-vdW-DF2 by 0.30 eV (59%). A second check judged r²SCAN+rVV10's mean errors by pass marks that we fixed beforehand. Its measurements are mostly of small molecules, and its desorptions mostly of weakly bound ones, near 200 K. The 55 free-energy barriers to desorption from metals were 22% off, mostly too high, which passes, but is no better than guessing one value for all (rev-vdW-DF2 was 30% off, mostly too low, and misses). Without Au and Ag r²SCAN+rVV10's error is 32%, which would miss. The 31 on bare oxides and graphite were 18% off, which passes (rev-vdW-DF2 was 29% off, and misses). The 20 prefactors of desorption were 1.5 decades off, mostly too high, which only just passes, but is no better than guessing one value for all. The 16 free-energy barriers to a first reaction on metals were 26% off, mostly too low, which misses (rev-vdW-DF2 was 26% off, mostly too low, and misses). The 14 free-energy barriers to a layer's decomposition on metals were 51% off, mostly too high, which misses, and is no better than guessing one value for all (rev-vdW-DF2 was 50% off, and misses). The worst was four times too high, in a perfect layer that left its fragments no free site, and 3 more layers gave no value. The 10 chances that a precursor reacts at a collision were 4.2 decades off, too high in 8, which misses, and is no better than guessing one value for all (rev-vdW-DF2 was 4.0 decades off, too high in 8, and misses). About half of those references are our estimates from the dose that saturates a face, whereas the calculation is for its best site. The 12 chances that H₂ or CH₄ reacts at a collision with a metal were 1.6 decades off, too high in 12, which passes (rev-vdW-DF2 was 1.0 decades off, too high in 10, and passes). The 43 full layers' densities were 27% off, which misses. On metals the outcome was right for 42 of 43 molecules that react on heating, and 18 of 27 that leave whole, which misses. Another 5 of its slowest cases hadn't ended. No rate was checked for a precursor of Mo, Ru or Hf, on a native oxide, or for any precursor on a layer. The SiO₂ slab isn't in its lowest form. The values here count from the slab as it was prepared, unless they say otherwise.", "definitions": "Energies are electronic ones, in eV, with no zero-point term. A binding energy, a top and a reaction energy count from the surface and the molecule apart, and are negative where they lie lower. A reaction's top is its highest saddle, or what stands in for one, and its products may lie higher still. Its barrier is that top above the whole molecule's bound state, as it's given. No barrier was searched between that state and the gas or a path's start, so the desorption barrier is taken as the binding's size. A reaction's values are those of the site where its path was followed, and its product may lie lower at another. A table of the fastest reaction's rates takes each method's own fastest at each temperature. A star marks what is bound to the surface, and ·H a molecule or ligand that has taken up a hydrogen.", "rates": {"about": "Rates are by transition-state theory, from each named method's energies on r²SCAN+rVV10's structures, with a value for each temperature. The spread is the range of the methods' logarithms. rev-vdW-DF2 and optB88-vdW are close kin, so their agreement shows little. Gases are ideal, with their translation, rigid rotation, symmetry number and spin. Calculated vibrations are r²SCAN+rVV10's harmonic ones, of the whole molecule and of the surface's light atoms that it engages. A small imaginary one counts as real, and any under 50 cm⁻¹ is raised to that. Estimated vibrations come from a rule of ours, which turns a gas's rigid motions into soft vibrations and is fitted to calculated ones, so their prefactors are only typical ones. On 919 calculated states, most of them outside that fit, it misses the free energy's thermal part by 12% on average (about 13-fold in a rate at 280 °C), and by far more with bulky ligands, so it's shifted to match a like calculated state where there is one. Where H₂ meets a precursor's fragment, the estimate for a top or an added product is instead the median of the like calculated ones, which misses those by 7% on average. Every site is taken to cover 0.2 nm², to match the calculated one, to ignore its neighbours and to trap each molecule that strikes it while it's empty. Desorption follows from that by detailed balance. “At once” marks a constant over kT/h, about 10¹³ s⁻¹, where this theory fails and no spread is given. A reaction's rate is how fast an unreacted site is converted for good, if that were its only reaction. A product can fall back until its by-product leaves, or until a further step uses it up, which is assumed to take a second. Only the time that a site spends unreacted is counted, so a rate can exceed that step's. The rate includes the wait for a molecule, so it can't exceed the collisions, and methods that all reach that limit may still differ on the barrier. Tunnelling, other conformers and a weakly bound molecule's free gliding are left out, so the spread isn't the whole error. These are single steps on an ideal face, and not rates of growth.", "celsius": [250, 400, 550], "pressures_Pa": {"precursor": 10, "co-reactant": 100}}, "surfaces": {"oxidised W": {"is": "amorphous WO₃ with 4.1 OH per nm² (a model of tungsten's native oxide)", "note": "This is one patch of 1.5 nm² of one glass, whose sites differ from each other and from other patches'. All of its W is W(VI), where a real native oxide has lower oxides and the metal beneath it, which can take or give electrons.", "slab's_band_edges_from_the_vacuum_eV": {"r²SCAN+rVV10": {"highest_filled": -8.19, "lowest_empty": -5.36}, "HSE06-D3(BJ)": {"highest_filled": -8.97, "lowest_empty": -5.14}}}, "SiO₂": {"is": "amorphous SiO₂ with 4.1 OH per nm²", "note": "This is one patch of 1.5 nm² of one glass, whose sites differ from each other and from other patches'. It has strained small rings, and hollows about 5 Å deep.", "slab's_band_edges_from_the_vacuum_eV": {"r²SCAN+rVV10": {"highest_filled": -8.15, "lowest_empty": -1.93}, "HSE06-D3(BJ)": {"highest_filled": -9.09, "lowest_empty": -1.75}}}}, "precursor_on_the_clean_surfaces": {"oxidised W": {"cell": "1.46 nm², 105 atoms before the gas, 1×1 k-points and 540 eV", "doubts": ["Some of these results are doubtful; see the notes after them."], "whole_molecule": {"held_by": "1 hydrogen bond between its O and the face's H", "shortest_distances_Å": {"its O to the face's H": 1.87}, "bader_charge_of_the_bound_molecule_e": 0.04, "binding_energy_eV": {"r²SCAN+rVV10": -0.79, "rev-vdW-DF2": -0.59, "optB88-vdW": -0.83, "HSE06-D3(BJ)": -0.73, "ωB97M-V": -0.77, "spread": "0.24 eV (30%)"}, "vibrations": "calculated", "desorption": {"log10_prefactor_per_second_at_400_C": 17.0, "log10_rate_constant_per_second": {"r²SCAN+rVV10": [10.8, 12.2, 13.0], "rev-vdW-DF2": [12.7, "at once", "at once"], "optB88-vdW": [10.4, 11.9, 12.8], "HSE06-D3(BJ)": [11.3, 12.6, "at once"], "ωB97M-V": [10.9, 12.3, 13.1], "spread": [2.3, null, null]}}}, "fastest_reaction_by_r²SCAN+rVV10_at_400_C": {"equation": "O–H* + MoO₂Br₂ → O–MoO₂Br* + HBr", "sort": "exchange of its Br with the face's O–H", "lengths_at_its_top_Å": {"O–H, parting": 1.41, "H–Br, forming": 1.55, "Mo–O, forming": 2.09}, "barrier_eV": {"r²SCAN+rVV10": 0.66, "rev-vdW-DF2": 0.63, "optB88-vdW": 0.73, "HSE06-D3(BJ)": 0.57, "ωB97M-V": 0.83, "spread": "0.26 eV (39%)"}, "top_eV": {"r²SCAN+rVV10": -0.13, "rev-vdW-DF2": 0.05, "optB88-vdW": -0.1, "HSE06-D3(BJ)": -0.16, "ωB97M-V": 0.06, "spread": "0.22 eV (169%)"}, "reaction_energy_with_the_by_product_in_the_gas_eV": {"r²SCAN+rVV10": -0.09, "rev-vdW-DF2": 0.0, "optB88-vdW": -0.1, "HSE06-D3(BJ)": -0.18, "ωB97M-V": -0.1, "spread": "0.18 eV"}, "desorption_barrier_of_the_by_product_eV": {"r²SCAN+rVV10": 0.45, "rev-vdW-DF2": 0.41, "optB88-vdW": 0.49, "HSE06-D3(BJ)": 0.51, "ωB97M-V": 0.38, "spread": "0.13 eV (29%)"}, "vibrations": "calculated", "log10_prefactor_per_second_at_400_C": 12.1}, "log10_rate_of_the_fastest_reaction_per_site_per_second": {"r²SCAN+rVV10": [0.5, 0.2, 0.0], "rev-vdW-DF2": [-1.2, -1.2, -1.1], "optB88-vdW": [0.3, 0.0, -0.2], "HSE06-D3(BJ)": [0.8, 0.4, 0.1], "ωB97M-V": [-1.2, -1.2, -1.2], "spread": [2.0, 1.6, 1.3]}, "other_reactions": [{"equation": "MoO₂Br₂ → MoO₂Br* + Br*", "doubts": ["Some of these results are doubtful; see the notes after them."], "r²SCAN+rVV10": {"top_eV": -0.39, "reaction_energy_eV": -0.57}, "notes_on_the_results": {"doubts": ["At 400 °C its product mostly falls back.", "Its saddle is very loose, or another motion's."]}}, {"equation": "O–H* + MoO₂Br₂ → O–MoOBr₂(OH)*", "doubts": ["Some of these results are doubtful; see the notes after them."], "r²SCAN+rVV10": {"reaction_energy_eV": -0.68}, "notes_on_the_results": {"doubts": ["At 400 °C its product mostly falls back.", "Another proposed path, which might be lower, came to nothing in DFT.", "A neighbouring proton served, and at the path's end its group hasn't got the reacting group's own in return.", "Its reaction energy is that of a lower form of the product, to which no way was calculated."]}}], "notes_on_the_results": {"doubts": ["D3's coefficients for W switch near these structures, by a step of about 0.13 eV for each such atom, so HSE06-D3(BJ)'s values are less sure."]}}, "SiO₂": {"cell": "1.45 nm², 101 atoms before the gas, 1×1 k-points and 540 eV", "whole_molecule": {"held_by": "2 hydrogen bonds between its O and the face's H", "shortest_distances_Å": {"its O to the face's H": 1.87}, "bader_charge_of_the_bound_molecule_e": 0.04, "binding_energy_eV": {"r²SCAN+rVV10": -0.89, "rev-vdW-DF2": -0.82, "optB88-vdW": -1.07, "HSE06-D3(BJ)": -1.15, "ωB97M-V": -0.86, "spread": "0.33 eV (37%)"}, "vibrations": "calculated", "desorption": {"log10_prefactor_per_second_at_400_C": 17.6, "log10_rate_constant_per_second": {"r²SCAN+rVV10": [10.3, 11.9, 12.9], "rev-vdW-DF2": [10.9, 12.4, "at once"], "optB88-vdW": [8.6, 11.8], "HSE06-D3(BJ)": [7.8, 10.0, 11.4], "ωB97M-V": [12.1, 13.1]}}}, "fastest_reaction_by_r²SCAN+rVV10_at_400_C": {"equation": "O–H* + MoO₂Br₂ → O–MoO₂Br* + HBr", "sort": "exchange of its Br with the face's O–H", "lengths_at_its_top_Å": {"O–H, parting": 1.15, "H–Br, forming": 1.75, "Mo–O, forming": 2.05}, "barrier_eV": {"r²SCAN+rVV10": 0.84, "rev-vdW-DF2": 0.97, "optB88-vdW": 1.07, "HSE06-D3(BJ)": 1.09, "ωB97M-V": 0.87, "spread": "0.25 eV (30%)"}, "top_eV": {"r²SCAN+rVV10": -0.05, "rev-vdW-DF2": 0.15, "optB88-vdW": 0.01, "HSE06-D3(BJ)": -0.06, "ωB97M-V": 0.01, "spread": "0.21 eV"}, "reaction_energy_with_the_by_product_in_the_gas_eV": {"r²SCAN+rVV10": 0.16, "rev-vdW-DF2": 0.26, "optB88-vdW": 0.13, "HSE06-D3(BJ)": 0.12, "ωB97M-V": 0.05, "spread": "0.21 eV (131%)"}, "desorption_barrier_of_the_by_product_eV": {"r²SCAN+rVV10": 0.38, "rev-vdW-DF2": 0.34, "optB88-vdW": 0.39, "HSE06-D3(BJ)": 0.4, "ωB97M-V": 0.32, "spread": "0.08 eV (21%)"}, "vibrations": "calculated", "log10_prefactor_per_second_at_400_C": 12.6}, "log10_rate_of_the_fastest_reaction_per_site_per_second": {"r²SCAN+rVV10": [-0.5, -0.7, -0.7], "rev-vdW-DF2": [-2.4, -2.1, -1.9], "optB88-vdW": [-1.0, -1.1, -1.0], "HSE06-D3(BJ)": [-0.4, -0.6, -0.7], "ωB97M-V": [-1.1, -1.1, -1.1], "spread": [2.0, 1.5, 1.2]}, "other_reactions": [{"equation": "O–H* + MoO₂Br₂ → O–MoOBr₂(OH)*", "r²SCAN+rVV10": {"top_eV": -0.3, "reaction_energy_eV": -0.39}, "notes_on_the_results": {"doubts": ["At 400 °C its product mostly falls back."]}}]}}, "co_reactant_on_the_clean_surface": {"oxidised W": {"cell": "1.46 nm², 105 atoms before the gas, 1×1 k-points and 540 eV", "doubts": ["Some of these results are doubtful; see the notes after them."], "whole_molecule": {"held_by": "no bond or hydrogen bond, going by distances", "shortest_distances_Å": {"its H to the face's H": 2.03}, "bader_charge_of_the_bound_molecule_e": 0.01, "binding_energy_eV": {"r²SCAN+rVV10": -0.1, "rev-vdW-DF2": -0.09, "optB88-vdW": -0.11, "HSE06-D3(BJ)": -0.12, "ωB97M-V": -0.1, "spread": "0.03 eV (30%)"}, "vibrations": "calculated", "desorption": {"log10_rate_constant_per_second": {"r²SCAN+rVV10": ["at once", "at once", 13.2], "rev-vdW-DF2": ["at once", "at once", 13.2], "optB88-vdW": ["at once", 13.1, 13.1], "HSE06-D3(BJ)": [13.0, 13.0, 13.0], "ωB97M-V": ["at once", "at once", 13.2], "spread": [null, null, 0.2]}}}, "fastest_reaction_by_r²SCAN+rVV10_at_400_C": {"equation": "OH* + H₂ → H* + H₂O", "doubts": ["Some of these results are doubtful; see the notes after them."], "sort": "condensation of its H–H with the face's O–H group", "lengths_at_its_top_Å": {"H–H, parting": 0.91, "H–O, forming": 1.34, "W–H, forming": 1.92}, "barrier_eV": {"rev-vdW-DF2": 1.65, "optB88-vdW": 1.72, "HSE06-D3(BJ)": 1.66, "ωB97M-V": 1.85}, "top_eV": {"rev-vdW-DF2": 1.56, "optB88-vdW": 1.61, "HSE06-D3(BJ)": 1.53, "ωB97M-V": 1.75}, "reaction_energy_with_the_by_product_in_the_gas_eV": {"r²SCAN+rVV10": 1.24, "rev-vdW-DF2": 1.17, "optB88-vdW": 1.23, "HSE06-D3(BJ)": 0.98, "ωB97M-V": 1.02, "spread": "0.26 eV (21%)"}, "vibrations": "calculated and estimated", "notes_on_the_results": {"doubts": ["A constrained structure stands in for its transition state, so its rate is rough."]}}, "other_reactions": [{"equation": "H₂ → H* + H*", "r²SCAN+rVV10": {"top_eV": 1.65, "reaction_energy_eV": 0.95}, "notes_on_the_results": {"doubts": ["At 400 °C its product mostly falls back."]}}], "notes_on_the_results": {"doubts": ["D3's coefficients for W switch near these structures, by a step of about 0.12 eV for each such atom, so HSE06-D3(BJ)'s values are less sure."]}}}, "co_reactant_on_what_the_precursor_leaves_at_250_C": {"oxidised W": {"the_fragment": "It's the product of O–H* + MoO₂Br₂ → O–MoO₂Br* + HBr. The fragment is taken as given. By r²SCAN+rVV10 at 250 °C and 10 Pa it forms at 10^0.5 s⁻¹ for each site. ·H₂ marks a ligand that has taken up two hydrogens. An atom that is called the face's may be the fragment's.", "cell": "1.46 nm², 108 atoms before the gas, 1×1 k-points and 540 eV", "doubts": ["Some of these results are doubtful; see the notes after them."], "whole_molecule": {"held_by": "no bond or hydrogen bond, going by distances", "shortest_distances_Å": {"its H to the face's O": 2.72}, "bader_charge_of_the_bound_molecule_e": 0.01, "binding_energy_eV": {"r²SCAN+rVV10": -0.1, "rev-vdW-DF2": -0.11, "optB88-vdW": -0.14, "HSE06-D3(BJ)": -0.15, "ωB97M-V": -0.12, "spread": "0.05 eV (50%)"}, "vibrations": "calculated", "desorption": {"log10_prefactor_per_second_at_400_C": 12.4, "log10_rate_constant_per_second": {"r²SCAN+rVV10": [12.5, 12.5, 12.4], "rev-vdW-DF2": [12.4, 12.4, 12.4], "optB88-vdW": [12.1, 12.2, 12.2], "HSE06-D3(BJ)": [12.0, 12.1, 12.2], "ωB97M-V": [12.3, 12.3, 12.3], "spread": [0.5, 0.4, 0.2]}}}, "fastest_reaction_by_r²SCAN+rVV10_at_400_C": {"equation": "MoO₂Br* + H₂ → MoHO₂* + HBr", "sort": "transfer of its hydrogen to the fragment's Br", "lengths_at_its_top_Å": {"H–H, parting": 1.23, "H–Br, forming": 1.54, "Mo–H, forming": 1.78}, "barrier_eV": {"r²SCAN+rVV10": 1.05, "rev-vdW-DF2": 1.09, "optB88-vdW": 1.14, "HSE06-D3(BJ)": 1.01, "ωB97M-V": 1.09, "spread": "0.13 eV (12%)"}, "top_eV": {"r²SCAN+rVV10": 0.94, "rev-vdW-DF2": 0.98, "optB88-vdW": 1.0, "HSE06-D3(BJ)": 0.86, "ωB97M-V": 0.97, "spread": "0.14 eV (15%)"}, "reaction_energy_with_the_by_product_in_the_gas_eV": {"r²SCAN+rVV10": 1.29, "rev-vdW-DF2": 1.23, "optB88-vdW": 1.3, "HSE06-D3(BJ)": 1.17, "ωB97M-V": 1.05, "spread": "0.25 eV (19%)"}, "desorption_barrier_of_the_by_product_eV": {"r²SCAN+rVV10": 0.41, "rev-vdW-DF2": 0.33, "optB88-vdW": 0.4, "HSE06-D3(BJ)": 0.44, "ωB97M-V": 0.4, "spread": "0.11 eV (27%)"}, "vibrations": "calculated", "log10_prefactor_per_second_at_400_C": 9.9}, "log10_rate_of_the_fastest_reaction_per_site_per_second": {"r²SCAN+rVV10": [-6.2, -3.8, -2.4], "rev-vdW-DF2": [-6.1, -4.0, -2.6], "optB88-vdW": [-6.4, -4.1, -2.7], "HSE06-D3(BJ)": [-5.1, -3.1, -1.9], "ωB97M-V": [-5.9, -3.8, -2.5], "spread": [1.3, 1.0, 0.8]}, "other_reactions": [{"equation": "MoO₂Br* + H₂ → MoHOBr(OH)*", "r²SCAN+rVV10": {"top_eV": 1.33, "reaction_energy_eV": 0.23}, "notes_on_the_results": {"doubts": ["At 400 °C its product mostly falls back."]}}, {"equation": "MoO₂Br* + H₂ → (MoO₂Br·H₂)*, with its H–H bond parted", "doubts": ["Some of these results are doubtful; see the notes after them."], "r²SCAN+rVV10": {"top_eV": 1.7, "reaction_energy_eV": -0.3}, "notes_on_the_results": {"doubts": ["The total spin changes on its way, and that crossing wasn't calculated."]}}], "notes_on_the_results": {"doubts": ["D3's coefficients for W switch near these structures, by a step of about 0.12 eV for each such atom, so HSE06-D3(BJ)'s values are less sure."]}}, "SiO₂": {"the_fragment": "It's the product of O–H* + MoO₂Br₂ → O–MoO₂Br* + HBr. The fragment is taken as given. By r²SCAN+rVV10 at 250 °C and 10 Pa it forms at 10^-0.5 s⁻¹ for each site. An atom that is called the face's may be the fragment's.", "cell": "1.45 nm², 104 atoms before the gas, 1×1 k-points and 540 eV", "whole_molecule": {"held_by": "no bond or hydrogen bond, going by distances", "shortest_distances_Å": {"its H to the face's H": 2.07}, "bader_charge_of_the_bound_molecule_e": 0.01, "binding_energy_eV": {"r²SCAN+rVV10": -0.13, "rev-vdW-DF2": -0.15, "optB88-vdW": -0.17, "HSE06-D3(BJ)": -0.17, "ωB97M-V": -0.14, "spread": "0.04 eV (31%)"}, "vibrations": "calculated", "desorption": {"log10_prefactor_per_second_at_400_C": 12.8, "log10_rate_constant_per_second": {"r²SCAN+rVV10": [12.7, 12.7, 12.7], "rev-vdW-DF2": [12.5, 12.6, 12.6], "optB88-vdW": [12.3, 12.4, 12.5], "HSE06-D3(BJ)": [12.3, 12.5, 12.5], "ωB97M-V": [12.6, 12.6, 12.7], "spread": [0.4, 0.3, 0.2]}}}, "fastest_reaction_by_r²SCAN+rVV10_at_400_C": {"equation": "MoO₂Br* + H₂ → MoHO₂* + HBr", "sort": "transfer of its hydrogen to the fragment's Br", "reaction_energy_with_the_by_product_in_the_gas_eV": {"r²SCAN+rVV10": 1.45, "rev-vdW-DF2": 1.38, "optB88-vdW": 1.44, "HSE06-D3(BJ)": 1.31, "ωB97M-V": 1.21, "spread": "0.24 eV (17%)"}, "the_same_with_the_product_settled_to_a_lower_form_which_the_rates_do_not_use_eV": {"r²SCAN+rVV10": 1.07, "rev-vdW-DF2": 1.04, "optB88-vdW": 1.12, "HSE06-D3(BJ)": 0.94, "ωB97M-V": 0.86, "spread": "0.26 eV (24%)"}, "desorption_barrier_of_the_by_product_eV": {"r²SCAN+rVV10": 0.33, "rev-vdW-DF2": 0.3, "optB88-vdW": 0.32, "HSE06-D3(BJ)": 0.3, "ωB97M-V": 0.1, "spread": "0.23 eV (70%)"}, "vibrations": "calculated", "notes_on_the_results": {"doubts": ["Its energy rises all the way to its products, with no transition state."]}}, "log10_rate_of_the_fastest_reaction_per_site_per_second": {"r²SCAN+rVV10": [-7.6, -4.8, -3.0], "rev-vdW-DF2": [-7.0, -4.3, -2.7], "optB88-vdW": [-7.5, -4.7, -2.9], "HSE06-D3(BJ)": [-6.4, -3.8, -2.2], "ωB97M-V": [-6.8, -4.3, -2.6], "spread": [1.2, 1.0, 0.8]}, "other_reactions": [{"equation": "MoO₂Br* + H₂ → MoHOBr(OH)*", "doubts": ["Some of these results are doubtful; see the notes after them."], "r²SCAN+rVV10": {"top_eV": 1.3, "reaction_energy_eV": -0.04}, "notes_on_the_results": {"doubts": ["At 400 °C its product mostly falls back.", "Another proposed path, which might be lower, came to nothing in DFT."]}}]}}, "comparison": {"about": "These are calculated steps on ideal slabs, and no forecast of whether or where a film grows, even where the methods agree. A rule that we built on such steps called 22 of 50 published cases of selective deposition rightly (44%), where always saying “no selectivity” gets 25. What follows comes from the same states as the rates above. The precursor's uptake is how often an empty site gains it for at least a second. Where the bound molecule stays that long, every collision is assumed to count, less any that a calculated saddle before that state turns back. Otherwise it's the collisions times the chance of its likeliest reaction that leaves its central atom there. It has a range where a product can fall back or carry that atom off, or where the whole molecule, if it ignored its neighbours, would fill most sites but leaves within a second, as the further step that uses that state up takes a second or no time. Where r²SCAN+rVV10 has a by-product leave within that second, its calculated exit is the further step, and gives no range.", "log10_of_the_precursor's_uptake_on_oxidised W_over_that_on_SiO₂": {"r²SCAN+rVV10": ["-1.4 to 3.0", "-1.1 to 2.4", "-0.9 to 2.0"], "rev-vdW-DF2": ["-1.9 to 3.3", "-1.5 to 2.6", "-1.2 to 2.1"], "optB88-vdW": ["-1.6 to 4.1", "-1.2 to 3.3", "-1.0 to 2.7"], "HSE06-D3(BJ)": ["-0.7 to 3.5", "-0.5 to 2.7", "-0.4 to 2.3"], "ωB97M-V": ["-0.2 to 3.0", "-0.1 to 2.4", "-0.1 to 1.9"], "spread": [1.7, 1.4, 1.1]}, "at_400_C": "By r²SCAN+rVV10, on oxidised W the precursor is taken up by reacting (O–H* + MoO₂Br₂ → O–MoO₂Br* + HBr), at about 10^0 s⁻¹, or at about 10^2 s⁻¹ if the product of another path (MoO₂Br₂ → MoO₂Br* + Br*), which can fall back, is used up at once. On SiO₂ the precursor is taken up by reacting (O–H* + MoO₂Br₂ → O–MoO₂Br* + HBr), at about 10^-1 s⁻¹, or at about 10^1 s⁻¹ if the product of another path (O–H* + MoO₂Br₂ → O–MoOBr₂(OH)*), which can fall back, is used up at once. Its calculated uptake is left undecided between the two by all 5 methods."}}